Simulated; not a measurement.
{"formula": "HgSn2Bi2", "space_group": "C2/m", "property": "relaxed structure and formation energy", "method": {"name": "r²SCAN+rVV10", "program": "our DFT code"}, "notes": ["The values with spin–orbit coupling rest on a further run, with no atom moved. All the others leave it out. In our tests on six compounds, our DFT code and VASP differed by 0.01 eV per atom on average in the coupling's effect on the formation energy.", "The hull is built from a list of measured and predicted phases of these elements, in the same method. Most of those were relaxed by a learned potential and then loosely by DFT, which in a few left the potential's cell as it was.", "Without spin–orbit coupling, which lowers free atoms of Tl, Pb, Bi and Po, the cohesive energy is too high.", "The states at the Fermi level are averaged over about 0.1 eV.", "Our list of phases has no other structure of this formula, so none was compared."], "values": {"formation_energy_eV_per_atom": 0.085, "energy_above_hull_meV_per_atom": 85, "cohesive_energy_eV_per_atom": 2.47, "band_gap_eV": 0.0, "states_at_fermi_level_per_eV_per_atom": 0.48, "unenhanced_sommerfeld_coefficient_mJ_per_K2_per_mol_of_atoms": 1.13, "density_g_per_cm3": 9.89, "volume_Å3_per_atom": 28.74, "magnetic_order": "none", "formation_energy_with_spin_orbit_eV_per_atom": 0.073, "band_gap_with_spin_orbit_eV": 0.0, "states_at_fermi_level_with_spin_orbit_per_eV_per_atom": 0.45, "dimensions_of_bonding": 3, "is_polar": false, "nearest_neighbours_Å": {"Sn–Bi": 3.07, "Hg–Sn": 3.09}, "neighbours": {"Hg": "4 Sn at 3.09 Å and 4 Bi (2 at 3.13 and 2 at 3.39 Å)", "Sn": "4 Bi (1 at 3.07, 2 at 3.21 and 1 at 3.77 Å), 2 Hg at 3.09 Å and 2 Sn at 3.10 and 3.16 Å", "Bi": "4 Sn (1 at 3.07, 2 at 3.21 and 1 at 3.77 Å), 2 Hg at 3.13 and 3.39 Å and 2 Bi at 3.30 Å"}, "lowest_mixture_of_other_formulas": [{"formula": "Bi", "share_of_atoms": 0.4}, {"formula": "Sn", "share_of_atoms": 0.4}, {"formula": "Hg", "share_of_atoms": 0.2}], "energy_above_that_mixture_meV_per_atom": 85}, "structure": {"cell": {"a": 12.096, "b": 5.319, "c": 4.7, "beta": 108.07}, "sites": [["Hg", "2a", 0, 0, 0], ["Sn", "4i", 0.4099, 0, 0.1822], ["Bi", "4i", 0.1963, 0, 0.6193]], "relaxed_in": "r²SCAN+rVV10", "before_relaxation": {"source": "a calculated one from the Alexandria database", "space_group": "P-1", "cell": {"a": 4.352, "b": 5.655, "c": 7.069, "alpha": 113.01, "beta": 95.37, "gamma": 90.77}, "sites": [["Hg", "1a", 0, 0, 0], ["Sn", "2i", 0.244, 0.4008, 0.8092], ["Bi", "2i", 0.2918, 0.7722, 0.5474]]}}, "notes_on_the_results": {"notes": ["DFT reaches this structure both by itself and after a learned potential has taken the relaxation's first steps. No distortion of lower symmetry was looked for, except any that an order of spins or orbitals brings, so the crystal may be unstable against one.", "The crystal's relaxation began in space group P-1 with 5 atoms in the primitive cell, and ended within 0.03 Å of the higher symmetry of space group C2/m.", "The formation energy is relative to solid Hg, grey Sn and rhombohedral Bi.", "No moments survive from a start with parallel spins."], "on_the_method": {"known_error": "On compounds with a large volume per atom in our tests, it missed measured formation enthalpies by 0.06 eV per atom and volumes by 1.7% on average. Its competing phases and elements may have used any of our builds. Put on one zero, their energies agreed within 0.13 meV per atom in nine of ten, but about one magnetic run in fifty ended in another state."}}, "run_times": {"relaxation_and_ground_state": ["The learned potential PET-MAD, first guess at the structure, which DFT may not use (5 atoms): 15 s on 4 vCPUs (AMD EPYC).", "Our DFT code, r²SCAN+rVV10 single point, 3 runs (5 atoms): from 13 s (240 k-points, light settings) to 17 s (80 k-points, spin-polarised) on 4 vCPUs (AMD EPYC), summing to 44 s.", "Our DFT code, r²SCAN+rVV10 single point (5 atoms, 240 k-points, spin-polarised, light settings): 9 s on 16 vCPUs (AMD EPYC).", "Our DFT code, r²SCAN+rVV10 relaxation, 6 runs (5 atoms): from 11 s (120 k-points, 7 steps) to 32 s (693 k-points, 8 steps) on 16 vCPUs (AMD EPYC), summing to 2.0 min.", "Our DFT code, r²SCAN+rVV10 single point with band energies (5 atoms, 336 k-points, bands at 804 k-points): 18 s on 16 vCPUs (AMD EPYC).", "Our DFT code, r²SCAN+rVV10 single point with density of states (5 atoms, 128 k-points, 1,024-point k-mesh for the density of states): 11 s on 16 vCPUs (AMD EPYC).", "Our DFT code, r²SCAN+rVV10+SOC single point with density of states (5 atoms, 128 k-points, 1,024-point k-mesh for the density of states): 38 s on 16 vCPUs (AMD EPYC).", "Together these used 56 vCPU-minutes."]}}